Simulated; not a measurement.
{"material": "amorphous SiO₂/largely crystalline HfO₂ with an oxide layer of 75% Nb and 25% Ca", "family": "dipole layers between amorphous silica and largely crystalline hafnia", "design": {"dopant": "Ca", "codopant": "Nb", "share": 75}, "added_cations_1e14_per_cm2": {"Ca": 1.81, "Nb": 5.44}, "method": "Learned potentials made this structure. NEP89 quenched the two films, and PET-MAD relaxed them, and then, with every mass set to 25 u, melted the middle of the stack at 5000 K, held it at 3200 K for 4.5 ps, cooled it to 1400 K in 9 ps and then to 100 K, and relaxed it. r²SCAN at 500 eV (PAW, Γ point, dipole correction) then relaxed it for up to 12 steps, towards 0.12 eV/Å. Atoms tagged 0 stayed where the potentials put them, and those tagged 2 moved as one body. The undoped stacks' and crystalline oxides' values were calculated beforehand in the DFT code, with the same PAW files. A threshold shift is the vacuum step of a blank, which is the same stack with a layer of HfO₂, less this stack's.", "check_against_measurements": "This method missed its check: for six elements, differences between mean shifts were 0.32 V off, where 0.25 was allowed and predicting no change gives 0.44. That supports a large change's direction, and not its size. The other quantities are unchecked. No measured shift was compared for Ca. No measured shift was compared for Nb.", "limits": "There is no silicon channel, gate metal or fixed charge, and the layer was put at the interface by hand. The potentials have no explicit long-range electrostatics. PET-MAD's energies favour large dipoles more than r²SCAN's do, so it probably exaggerates differences between layers. The slab's free faces can set its gap. The melt's height is fixed by an assumed volume for each oxide, which the added thickness mostly repeats.", "note": "This is one small glass. Its step scatters from glass to glass by 0.6 to 1.2 V, depending on the layer, so only the mean of many is a prediction. A state's shares are as the DFT code divides it among the atoms, and another division would give other shares.", "zero_of_the_shifts": "The blank only adds HfO₂ to HfO₂, which should shift nothing, yet its vacuum step lies 0.26 ± 0.05 V from that of the stack with no layer, for an unknown cause. So the zero of these shifts is unsure by about that much, and those from the blank were mostly more negative than the measured ones.", "threshold_shift_of_all_cells_V": {"mean": -0.289, "standard_error": 0.073, "cells": 126, "mean_from_the_stack_with_no_layer": -0.029}, "left_out_of_the_mean_because": "the gap was under 0.2 eV", "r2SCAN": {"vacuum_step_hafnia_less_silica_eV": -0.839, "slab_gap_eV": 0.028, "highest_filled_state_shares": {"Si": 0.65, "O": 0.34, "Hf": 0.0, "Ca": 0.0, "Nb": 0.0}, "lowest_empty_state_shares": {"Si": 0.0, "O": 0.95, "Hf": 0.03, "Ca": 0.0, "Nb": 0.01}, "threshold_shift_V": -0.409, "largest_force_left_eV_per_angstrom": 0.14, "dopants": {"Ca": {"effective_coordination_number": 6.23, "oxygen_bond_angstrom": 2.44, "share_of_its_oxygens_on_Si": 0.36, "share_of_its_oxygens_on_Hf": 0.5}, "Nb": {"effective_coordination_number": 4.89, "oxygen_bond_angstrom": 1.932, "share_of_its_oxygens_on_Si": 0.24, "share_of_its_oxygens_on_Hf": 0.52}}, "Si_O_Si_bridges": 42, "oxygens_on_one_Si": 10, "O_O_bonds": 0}, "structure_from_the_learned_potentials": {"cell_angstrom": [10.5, 10.5, 30.0], "elements": "Si O O O O O O Si O Si O O Si O Si Si O O O O O O O Si O Si Si Si O Si O O Si O Si O O O Si Si O O O O O O Si Si O O O O O O Si Si O O O O O Si Si O O O O Si O Si O Si Hf O O Hf O O Hf Hf Hf O O Hf O O Hf O O O O O O Hf Hf O O Hf O O O O O O O O Hf O O Hf O O Hf Hf O O Hf O O O O O O Hf O Hf O O O Hf O O O Hf Hf Hf Hf O O O O O Hf Hf Ca Ca O Nb O O O O Nb Nb Nb O O O O Nb Nb O O O O O O O O", "tags": "1110101010101110100110010101011000111110100101100001110011010011010000012111122211122211212122121112111211122212212212112221211112122121212122221111111111111111111111111", "positions_angstrom": [[7.124, 4.177, 12.306], [2.54, 2.286, 13.032], [10.496, 6.101, 13.641], [4.388, 4.452, 6.382], [1.71, 6.604, 11.582], [7.135, 4.186, 6.315], [3.162, 10.446, 14.241], [8.097, 5.47, 6.69], [6.378, 2.776, 12.347], [2.338, 1.19, 6.126], [6.147, 1.472, 10.087], [5.652, 2.505, 7.759], [5.685, 7.499, 9.941], [7.105, 6.704, 10.01], [8.05, 4.087, 15.262], [0.326, 8.301, 8.751], [8.015, 8.296, 11.892], [5.387, 7.601, 8.36], [7.51, 8.94, 7.293], [4.452, 5.799, 18.886], [4.085, 6.755, 13.396], [2.685, 3.723, 8.094], [7.8, 0.941, 7.884], [2.412, 3.851, 12.724], [9.202, 10.196, 5.738], [6.041, 1.357, 11.708], [0.176, 9.542, 6.069], [0.435, 5.75, 12.133], [9.549, 5.746, 5.99], [3.732, 1.344, 13.668], [9.651, 6.235, 11.244], [5.148, 8.707, 6.098], [6.307, 1.23, 8.531], [0.181, 9.492, 7.683], [1.622, 8.22, 11.326], [6.073, 5.411, 12.588], [9.451, 8.27, 9.599], [4.577, 6.618, 10.724], [7.352, 5.222, 9.44], [5.132, 10.328, 6.354], [8.122, 4.133, 13.587], [1.743, 5.409, 6.154], [5.978, 4.854, 8.596], [0.961, 4.209, 12.037], [0.517, 6.892, 7.961], [4.498, 2.103, 14.871], [4.51, 5.839, 12.149], [0.481, 6.482, 6.387], [0.49, 7.967, 5.601], [2.345, 2.781, 5.669], [3.814, 0.568, 5.809], [5.858, 8.926, 10.661], [1.603, 8.527, 9.72], [9.082, 3.208, 16.113], [2.765, 4.144, 6.524], [6.256, 7.944, 7.029], [7.665, 4.303, 10.749], [5.819, 8.76, 13.365], [8.501, 5.274, 8.266], [4.605, 0.985, 12.318], [6.557, 0.323, 5.691], [7.849, 10.387, 6.622], [6.661, 9.165, 12.089], [0.126, 8.609, 11.873], [1.267, 0.123, 5.497], [3.678, 4.463, 11.9], [5.297, 0.058, 7.98], [2.272, 2.344, 8.84], [1.971, 1.234, 7.71], [5.749, 4.013, 7.205], [7.004, 6.656, 6.41], [9.348, 7.86, 11.171], [9.998, 2.22, 24.068], [7.098, 9.241, 18.922], [7.107, 3.954, 20.719], [0.47, 5.662, 20.372], [9.581, 9.08, 19.048], [3.6, 3.969, 24.495], [2.157, 7.468, 22.973], [4.748, 5.717, 24.061], [5.568, 2.065, 16.573], [1.701, 8.015, 14.596], [1.358, 0.482, 17.252], [9.996, 5.719, 24.077], [5.998, 5.718, 22.476], [6.04, 0.467, 24.442], [0.58, 2.259, 20.312], [1.924, 4.002, 20.854], [8.848, 7.47, 24.503], [4.621, 3.924, 20.606], [8.851, 0.476, 24.503], [9.882, 2.024, 18.563], [8.849, 3.968, 24.498], [4.746, 9.215, 24.067], [3.19, 7.357, 19.337], [0.747, 9.213, 22.491], [9.676, 6.102, 18.771], [2.819, 0.425, 18.592], [7.178, 6.067, 18.846], [0.791, 3.971, 24.441], [1.861, 7.467, 20.902], [4.789, 2.787, 18.341], [9.942, 3.943, 20.369], [3.275, 9.216, 22.679], [9.809, 8.371, 16.423], [3.164, 4.362, 16.988], [3.268, 4.077, 19.101], [8.527, 2.221, 22.679], [0.791, 0.469, 24.441], [7.413, 7.47, 22.97], [2.024, 9.044, 18.937], [3.599, 7.467, 24.494], [9.998, 9.219, 24.078], [5.868, 5.698, 20.339], [8.526, 9.222, 22.692], [3.272, 5.718, 22.678], [10.298, 1.467, 16.583], [0.754, 2.218, 22.486], [7.092, 0.499, 20.856], [7.123, 1.944, 18.612], [0.746, 5.722, 22.489], [3.278, 2.216, 22.684], [6.04, 3.974, 24.442], [5.824, 2.27, 20.185], [3.6, 0.466, 24.498], [8.457, 0.432, 19.204], [4.588, 8.72, 18.512], [9.889, 0.526, 20.649], [9.809, 7.412, 20.857], [7.414, 0.471, 22.975], [1.926, 5.749, 18.966], [8.525, 5.721, 22.688], [6.039, 7.464, 24.437], [0.58, 9.242, 20.411], [7.411, 3.971, 22.969], [5.693, 9.306, 20.355], [4.746, 2.218, 24.074], [1.885, 0.42, 20.734], [6.0, 2.224, 22.491], [7.184, 7.486, 20.887], [0.79, 7.47, 24.451], [6.0, 9.214, 22.484], [2.162, 3.967, 22.969], [2.163, 0.467, 22.97], [6.329, 6.989, 14.599], [8.463, 4.018, 18.592], [4.322, 0.439, 17.176], [9.827, 6.908, 15.26], [6.564, 0.252, 16.02], [4.382, 8.322, 15.679], [8.821, 0.138, 17.23], [0.537, 5.772, 16.294], [8.429, 9.626, 15.633], [3.241, 8.548, 13.971], [8.511, 7.456, 19.388], [9.508, 0.398, 14.888], [7.112, 0.227, 12.12], [6.589, 3.687, 15.841], [6.946, 8.264, 16.424], [1.8, 4.448, 15.831], [5.426, 9.264, 16.869], [1.147, 2.782, 15.748], [2.133, 2.328, 18.953], [4.618, 7.54, 20.754], [2.83, 8.908, 12.082], [2.481, 4.699, 14.111], [8.308, 5.716, 15.577], [4.613, 0.503, 20.036], [8.539, 8.107, 14.364]]}, "structure_after_r2SCAN": {"cell_angstrom": [10.5, 10.5, 30.0], "elements": "Si O O O O O O Si O Si O O Si O Si Si O O O O O O O Si O Si Si Si O Si O O Si O Si O O O Si Si O O O O O O Si Si O O O O O O Si Si O O O O O Si Si O O O O Si O Si O Si Hf O O Hf O O Hf Hf Hf O O Hf O O Hf O O O O O O Hf Hf O O Hf O O O O O O O O Hf O O Hf O O Hf Hf O O Hf O O O O O O Hf O Hf O O O Hf O O O Hf Hf Hf Hf O O O O O Hf Hf Ca Ca O Nb O O O O Nb Nb Nb O O O O Nb Nb O O O O O O O O", "tags": "1110101010101110100110010101011000111110100101100001110011010011010000012111122211122211212122121112111211122212212212112221211112122121212122221111111111111111111111111", "positions_angstrom": [[7.209, 4.16, 12.258], [2.631, 2.221, 12.955], [10.659, 6.035, 13.549], [4.388, 4.452, 6.382], [1.789, 6.558, 11.47], [7.135, 4.186, 6.315], [3.306, 10.412, 14.237], [8.097, 5.47, 6.69], [6.519, 2.733, 12.378], [2.338, 1.19, 6.126], [6.21, 1.468, 10.093], [5.652, 2.505, 7.759], [5.712, 7.5, 9.932], [7.122, 6.692, 10.003], [8.288, 4.194, 15.12], [0.326, 8.301, 8.751], [8.051, 8.222, 11.885], [5.387, 7.601, 8.36], [7.51, 8.94, 7.293], [4.504, 5.912, 18.726], [4.152, 6.703, 13.429], [2.685, 3.723, 8.094], [7.8, 0.941, 7.884], [2.494, 3.781, 12.622], [9.202, 10.196, 5.738], [6.159, 1.333, 11.709], [0.176, 9.542, 6.069], [0.53, 5.687, 12.019], [9.549, 5.746, 5.99], [3.838, 1.316, 13.625], [9.708, 6.182, 11.195], [5.148, 8.707, 6.098], [6.307, 1.23, 8.531], [0.181, 9.492, 7.683], [1.677, 8.186, 11.314], [6.141, 5.369, 12.581], [9.465, 8.27, 9.614], [4.624, 6.632, 10.757], [7.355, 5.217, 9.422], [5.132, 10.328, 6.354], [8.295, 4.192, 13.461], [1.743, 5.409, 6.154], [5.978, 4.854, 8.596], [1.065, 4.146, 11.9], [0.517, 6.892, 7.961], [4.616, 2.155, 14.773], [4.585, 5.812, 12.154], [0.481, 6.482, 6.387], [0.49, 7.967, 5.601], [2.345, 2.781, 5.669], [3.814, 0.568, 5.809], [5.912, 8.934, 10.633], [1.612, 8.551, 9.72], [9.386, 3.286, 15.868], [2.765, 4.144, 6.524], [6.256, 7.944, 7.029], [7.694, 4.27, 10.698], [5.884, 8.716, 13.333], [8.501, 5.274, 8.266], [4.719, 0.945, 12.294], [6.557, 0.323, 5.691], [7.849, 10.387, 6.622], [6.722, 9.132, 12.053], [0.179, 8.531, 11.892], [1.267, 0.123, 5.497], [3.776, 4.426, 11.856], [5.297, 0.058, 7.98], [2.272, 2.344, 8.84], [1.971, 1.234, 7.71], [5.749, 4.013, 7.205], [7.004, 6.656, 6.41], [9.397, 7.808, 11.169], [10.056, 2.31, 23.898], [6.884, 9.48, 18.59], [7.163, 4.057, 20.526], [0.569, 5.724, 20.215], [9.449, 9.137, 18.949], [3.658, 4.059, 24.325], [2.216, 7.558, 22.803], [4.807, 5.808, 23.891], [5.712, 2.162, 16.459], [1.79, 7.916, 14.657], [1.464, 0.497, 17.163], [10.054, 5.81, 23.907], [6.056, 5.808, 22.306], [6.098, 0.557, 24.272], [0.663, 2.289, 20.126], [1.999, 4.08, 20.662], [8.907, 7.561, 24.334], [4.681, 4.041, 20.494], [8.91, 0.566, 24.333], [9.931, 2.104, 18.395], [8.908, 4.058, 24.328], [4.805, 9.305, 23.897], [3.214, 7.453, 19.153], [0.806, 9.303, 22.322], [9.749, 6.104, 18.62], [2.968, 0.389, 18.542], [7.214, 6.146, 18.662], [0.849, 4.061, 24.271], [1.912, 7.548, 20.714], [4.918, 2.939, 18.225], [10.029, 3.988, 20.244], [3.334, 9.306, 22.509], [10.03, 8.463, 16.306], [3.328, 4.453, 16.823], [3.357, 4.154, 18.933], [8.586, 2.311, 22.509], [0.85, 0.56, 24.272], [7.472, 7.56, 22.8], [1.897, 9.101, 18.744], [3.658, 7.558, 24.324], [10.057, 9.309, 23.909], [5.896, 5.843, 20.177], [8.585, 9.312, 22.522], [3.33, 5.808, 22.508], [10.353, 1.517, 16.39], [0.813, 2.309, 22.316], [7.148, 0.574, 20.659], [7.177, 2.028, 18.41], [0.804, 5.813, 22.32], [3.337, 2.307, 22.515], [6.099, 4.065, 24.272], [5.895, 2.363, 20.033], [3.659, 0.556, 24.328], [8.495, 0.549, 19.008], [4.413, 9.005, 18.444], [9.942, 0.6, 20.458], [9.867, 7.441, 20.687], [7.472, 0.561, 22.805], [1.988, 5.811, 18.778], [8.584, 5.811, 22.519], [6.098, 7.554, 24.268], [0.536, 9.3, 20.272], [7.469, 4.061, 22.8], [5.692, 9.432, 20.219], [4.805, 2.308, 23.904], [1.942, 0.456, 20.551], [6.059, 2.314, 22.321], [7.241, 7.623, 20.672], [0.848, 7.56, 24.281], [6.059, 9.304, 22.315], [2.22, 4.058, 22.799], [2.222, 0.557, 22.801], [6.483, 6.983, 14.591], [8.536, 4.082, 18.4], [4.486, 0.579, 17.102], [10.181, 6.973, 15.151], [6.681, 0.343, 15.903], [4.545, 8.369, 15.718], [8.954, 0.17, 17.084], [0.657, 5.703, 16.232], [8.613, 9.597, 15.476], [3.357, 8.496, 14.021], [8.582, 7.438, 19.215], [9.63, 0.46, 14.738], [7.216, 0.183, 12.112], [6.865, 3.734, 15.768], [7.13, 8.387, 16.273], [1.908, 4.373, 15.746], [5.628, 9.429, 16.856], [1.453, 2.617, 15.768], [2.258, 2.357, 18.788], [4.672, 7.631, 20.562], [2.864, 8.839, 12.146], [2.506, 4.622, 14.014], [8.552, 5.789, 15.469], [4.637, 0.666, 19.978], [8.798, 8.119, 14.257]]}, "run_times": ["melt and quench of 2 cells with the learned potential PET-MAD, 64 runs (169 atoms): 3,051 to 6,367 s each on 4 vCPUs (AMD EPYC).", "r²SCAN relaxation, 128 runs (169 atoms): 98 to 828 s each on 16 vCPUs (AMD EPYC, Intel Xeon).", "HSE06 single point, 3 runs (169 atoms): 492 to 898 s each on 16 vCPUs (AMD EPYC, Intel Xeon)."]}